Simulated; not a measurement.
{"formula": "BaZnIn2Al", "space_group": "I-4m2", "property": "orbital make-up of the electronic states", "method": {"name": "r²SCAN, with Löwdin's projections of the states", "program": "our DFT code", "known_error": "In our tests on 61 crystals, our DFT code and VASP agreed within 0.05 eV on a centre and 1 point on a share nine times in ten, but another choice of orbitals often changes a share by 10 to 60% of itself, and typically moves a centre by 0.1 eV, or by 0.3 for an early metal's d and 0.7 for a metal's p."}, "notes": ["Our DFT code projects the states on free atoms' orbitals, made orthogonal by Löwdin's method, and our own script averages over energy, so counts and shares are approximate.", "A shell's centre is the mean energy of the middle 80% of its filled states, over all its element's atoms, and its marks are the means around their 10% and 90% points. Its count includes its share of the bonds, so a formally empty shell has one too.", "In our tests against measurement (in arXiv:1505.05245 and arXiv:2007.11150), r²SCAN put the d states of Zn and Cd 1.6 to 3.2 eV too high.", "Energies are from the Fermi level, and states are counted down to −17 eV. A shell may have gaps between its marks, so its centre is a mean and needn't be a level. Weight in a distant band can pull a mark far out, and the centre too.", "Densities of states are of both spins, and are converged to about 5%, except beside narrow peaks and in dips. Those at the Fermi level are averaged over about 0.1 eV, so beside a steep edge they take in its tail.", "The rest of the states lies in shells that aren't named, such as most elements' outer s, or in no orbital, as between the atoms. Most metals' empty p shells aren't projected on, so their neighbours' counts and shares take in part of that weight.", "The empty d shell of Ba is projected on for the shares, and not for the counts.", "The d shell of Ba is wide enough to take in part of the neighbours' states, so its weight at the Fermi level can be too high.", "These states are calculated without spin–orbit coupling, which would split Ba 5p and In 5p."], "structure": {"cell": {"a": 4.701, "c": 11.86}, "sites": [["Ba", "2a", 0, 0, 0], ["Zn", "2c", 0, 0.5, 0.25], ["In", "4e", 0, 0, 0.3769], ["Al", "2d", 0, 0.5, 0.75]], "relaxed_in": "r²SCAN", "starting_structure": "a calculated one from the Alexandria database"}, "values": {"filled_shells": {"Ba 5p": {"electrons_per_atom": 6.0, "centre_eV": -13.73, "lower_mark_eV": -13.9, "upper_mark_eV": -13.2}, "Zn 3d": {"electrons_per_atom": 10.0, "centre_eV": -7.37, "lower_mark_eV": -7.6, "upper_mark_eV": -7.2}, "In 5s": {"electrons_per_atom": 1.2, "centre_eV": -5.82, "lower_mark_eV": -8.1, "upper_mark_eV": -2.3}, "In 5p": {"electrons_per_atom": 2.8, "centre_eV": -2.39, "lower_mark_eV": -6.7, "upper_mark_eV": -0.5}, "Al 3p": {"electrons_per_atom": 2.4, "centre_eV": -2.97, "lower_mark_eV": -7.4, "upper_mark_eV": -0.7}}, "states_at_the_fermi_level_per_eV_per_atom": 0.36, "mean_states_per_eV_per_atom_in_ranges_from_the_fermi_level": {"−1.5 to 0 eV": 0.48, "−0.3 to 0 eV": 0.4, "0 to 0.3 eV": 0.29, "0 to 1.5 eV": 0.32}, "shares_at_the_fermi_level_percent": {"In 5p": 49, "Ba 5d": 21, "Al 3p": 14, "In 5s": 3, "Zn 3d": 1, "the rest": 13}, "states_at_the_fermi_level_per_eV_per_atom_of_its_element": {"Ba 5d": 0.38, "Zn 3d": 0.01, "In 5s": 0.025, "In 5p": 0.44, "Al 3p": 0.25}}, "ground_state": {"method": "r²SCAN", "program": "our DFT code", "energy_above_hull_meV_per_atom": 44, "magnetic_order": "none"}, "notes_on_the_results": {"notes": ["Within 1.5 eV of the Fermi level the density of states, per eV and atom and averaged over about 0.1 eV, is highest (0.73) at −1.00 eV. It stays above half of that from −1.88 to −0.03 eV, which reaches beyond those 1.5 eV. Within 1.5 eV of the Fermi level it is lowest (0.18) at +0.75 eV."]}, "run_times": {"this_property": ["Our DFT code, r²SCAN single point with density of states, 2 runs (5 atoms, 8×8×8 k-mesh, 15×15×15 k-mesh for the density of states): 48 to 55 s each on 4 vCPUs (AMD EPYC).", "Of these, the runs added for the analysis of the shells (methods run: r²SCAN) used 3.7 vCPU-minutes.", "Of these, the runs added for the analysis of the Fermi level (methods run: r²SCAN) used 3.2 vCPU-minutes.", "A calculation may also rest on runs that weren't added for it."]}}